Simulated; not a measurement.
{"formula": "MgNi3Ge2", "space_group": "P6_3/mmc", "property": "orbital make-up of the electronic states", "method": {"name": "r²SCAN, with Löwdin's projections of the states", "program": "our DFT code", "known_error": "In our tests on 61 crystals, our DFT code and VASP agreed within 0.05 eV on a centre and 1 point on a share nine times in ten, but another choice of orbitals often changes a share by 10 to 60% of itself, and typically moves a centre by 0.1 eV, or by 0.3 for an early metal's d and 0.7 for a metal's p."}, "notes": ["Our DFT code projects the states on free atoms' orbitals, made orthogonal by Löwdin's method, and our own script averages over energy, so counts and shares are approximate.", "A shell's centre is the mean energy of the middle 80% of its filled states, over all its element's atoms, and its marks are the means around their 10% and 90% points. Its count includes its share of the bonds, so a formally empty shell has one too.", "Energies are from the Fermi level, and states are counted down to −12 eV, or −17 for Ge 4s and Ge 4p. A shell may have gaps between its marks, so its centre is a mean and needn't be a level. Weight in a distant band can pull a mark far out, and the centre too.", "Densities of states are of both spins, and are converged to about 5%, except beside narrow peaks and in dips. Those at the Fermi level are averaged over about 0.1 eV, so beside a steep edge they take in its tail.", "The rest of the states lies in shells that aren't named, such as most elements' outer s, or in no orbital, as between the atoms. Most metals' empty p shells aren't projected on, so their neighbours' counts and shares take in part of that weight."], "values": {"filled_shells": {"Ni 3d": {"electrons_per_atom": 9.0, "centre_eV": -2.32, "lower_mark_eV": -4.0, "upper_mark_eV": -1.2}, "Ge 4s": {"electrons_per_atom": 1.5, "centre_eV": -9.69, "lower_mark_eV": -11.9, "upper_mark_eV": -4.3}, "Ge 4p": {"electrons_per_atom": 3.3, "centre_eV": -4.43, "lower_mark_eV": -7.4, "upper_mark_eV": -1.3}}, "states_at_the_fermi_level_per_eV_per_atom": 0.44, "mean_states_per_eV_per_atom_in_ranges_from_the_fermi_level": {"−1.5 to 0 eV": 0.59, "−0.3 to 0 eV": 0.44, "0 to 0.3 eV": 0.42, "0 to 1.5 eV": 0.35}, "shares_at_the_fermi_level_percent": {"Ni 3d": 61, "Ge 4p": 22, "Ge 4s": 7, "the rest": 10}, "states_at_the_fermi_level_per_eV_per_atom_of_its_element": {"Ni 3d": 0.54, "Ge 4s": 0.088, "Ge 4p": 0.3}}, "structure": {"cell": {"a": 4.023, "c": 11.194}, "sites": [["Mg", "2b", 0, 0, 0.25], ["Ni", "2a", 0, 0, 0], ["Ni", "4f", "1/3", "2/3", 0.1202], ["Ge", "4f", "1/3", "2/3", 0.5972]], "relaxed_in": "r²SCAN", "starting_structure": "a calculated one from the Alexandria database"}, "ground_state": {"method": "r²SCAN", "program": "our DFT code", "energy_above_hull_meV_per_atom": 38, "magnetic_order": "none"}, "notes_on_the_results": {"notes": ["Within 1.5 eV of the Fermi level the density of states, per eV and atom and averaged over about 0.1 eV, is highest (2.14) at the lower end of that range. Within 1.5 eV of the Fermi level it is lowest (0.24) at the upper end of that range."]}, "run_times": {"this_property": ["Our DFT code, r²SCAN single point with density of states (12 atoms, 400 k-points, 2,166-point k-mesh for the density of states): 20 s on 16 vCPUs (AMD EPYC)."]}}